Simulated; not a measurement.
{"formula": "Ga2SbAs", "space_group": "P-4m2", "property": "Mössbauer parameters", "of": {"nucleus": "121Sb"}, "method": {"name": "r²SCAN+rVV10", "program": "dft", "known_error": "In our tests its isomer shifts missed 16 measured ones by 0.5 mm/s on average, and its quadrupole couplings missed 83 measured ones of various elements, three of them Sb's, by 10% in the median."}, "notes": ["The parameters are for atoms at rest. Velocities are for the γ ray of 37.13 keV. The coupling is eQVzz, for the ground level's tabulated quadrupole moment Q of −543 mb (Stone, IAEA, INDC(NDS)-0833, 2021).", "The isomer shift is against InSb, from the density at the nucleus by a straight line that is fitted to the measured shifts of 16 sites. In our tests that line put InSb itself at +0.47 mm/s, and not at zero. How well it ranks similar crystals hasn't been tested.", "Spin–orbit coupling is left out, which can move the gradients at and beside Sb. In our tests it moved some heavy elements' by next to nothing, and Bi's in Bi₂Se₃ by over half.", "The remaining notes are on the crystal's structure and ground state.", "The ground state's two gaps alone don't show whether spin–orbit coupling has inverted the bands.", "With spin–orbit coupling a gap in r²SCAN+rVV10 is usually too narrow, unless the bands are inverted, so it needn't be nearer the real one than the gap without."], "caution": "The crystal's structure or ground state is in some doubt; see the notes after the results.", "structure": {"cell": {"a": 4.157, "c": 5.88}, "sites": [["Ga", "2g", 0, 0.5, 0.2672], ["Sb", "1a", 0, 0, 0], ["As", "1c", 0.5, 0.5, 0.5]], "relaxed_in": "r²SCAN+rVV10", "starting_structure": "an ordered model of a disordered alloy, made by putting other elements into a structure from the Materials Project or the Crystallography Open Database and relaxing it with the learned potential PET-OMat"}, "values": {"sites": {"Sb": {"isomer_shift_mm_per_s": 0.97, "quadrupole_coupling_mm_per_s": -1.34, "Vzz_1e21_V_per_m2": 3.07, "asymmetry": 0, "Vzz_axis": "along c"}}}, "ground_state": {"method": "r²SCAN+rVV10", "program": "dft", "energy_above_hull_meV_per_atom": 35, "magnetic_order": "none"}, "notes_on_the_results": {"notes": ["By Löwdin's projections, Sb's valence shell holds 1.39 s and 3.40 p electrons, of which the p orbital along the axis of Vzz holds 1.12 electrons, and the two across it 1.14 each on average. These counts move charge from anions to cations, so they compare only between sites with like neighbours, and to about 0.03 electron. In our tests an imbalance of under 0.2 electron followed the gradient poorly. In a few test crystals an s electron was worth about −19 mm/s of shift, and a p electron +1.", "The remaining notes are on the crystal's structure and ground state.", "In r²SCAN+rVV10, a gap as narrow as this crystal's is often half the real one, or less."]}, "run_times": {"this_property": ["r²SCAN+rVV10 single point with electric field gradients (4 atoms, 392 k-points): 8 s on 4 vCPUs (AMD EPYC).", "r²SCAN+rVV10 single point (4 atoms, 392 k-points): 8 s on 4 vCPUs (AMD EPYC).", "Together these used 64 vCPU-seconds."]}}